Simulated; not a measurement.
{"formula": "MgCu4Zn8", "space_group": "I4/m", "property": "relaxed structure and formation energy", "method": {"name": "r²SCAN", "program": "dft", "known_error": "On alloys and other crystals with few anions or none in our tests, it missed measured formation enthalpies by 0.05 eV per atom and volumes by 1.5% on average. Its competing phases and elements may have used any of our builds. Put on one zero, their energies agreed within 0.13 meV per atom in nine of ten, but about one magnetic run in fifty ended in another state."}, "notes": ["The hull is built from a list of measured and predicted phases of these elements, in the same method. Most of those were relaxed by a learned potential and then loosely by DFT, which in a few left the potential's cell as it was.", "In our tests the cohesive energies of 22 transition metals missed by 0.4 eV per atom on average, and a compound carries its elements' errors in proportion.", "The states at the Fermi level are averaged over about 0.1 eV.", "A label such as Zn1 counts that element's sites, in the structure's order.", "The formation energy is relative to hcp Mg, fcc Cu and hcp Zn."], "caution": "Some of these results are doubtful; see the notes after them.", "structure": {"cell": {"a": 10.977, "c": 2.901}, "sites": [["Mg", "2a", 0, 0, 0], ["Cu", "8h", 0.2888, 0.4704, 0], ["Zn", "8h", 0.0914, 0.6104, 0], ["Zn", "8h", 0.1574, 0.2087, 0]], "relaxed_in": "r²SCAN", "before_relaxation": {"source": "a calculated one from the Alexandria database", "space_group": "I4/m", "cell": {"a": 9.926, "c": 3.701}, "sites": [["Mg", "2a", 0, 0, 0], ["Cu", "8h", 0.3022, 0.4626, 0], ["Zn", "8h", 0.0751, 0.6197, 0], ["Zn", "8h", 0.1547, 0.229, 0]]}}, "values": {"formation_energy_eV_per_atom": -0.071, "energy_above_hull_meV_per_atom": 67, "cohesive_energy_eV_per_atom": 2.31, "band_gap_eV": 0.0, "states_at_fermi_level_per_eV_per_atom": 0.23, "unenhanced_sommerfeld_coefficient_mJ_per_K2_per_mol_of_atoms": 0.54, "density_g_per_cm3": 7.62, "volume_Å3_per_atom": 13.44, "magnetic_order": "none", "dimensions_of_bonding": 3, "is_polar": false, "nearest_neighbours_Å": {"Cu–Zn": 2.51, "Mg–Cu": 2.75}, "neighbours": {"Mg": "8 Cu at 2.75 Å, 4 Zn at 2.87 Å and 2 Mg at 2.90 Å", "Cu": "7 Zn (4 at 2.51, 2 at 2.53 and 1 at 2.66 Å), 2 Mg at 2.75 Å and 2 Cu at 2.90 Å", "Zn1": "3 Cu (2 at 2.53 and 1 at 2.66 Å) and 9 Zn at 2.66 to 2.90 Å", "Zn2": "4 Cu at 2.51 Å, 7 Zn at 2.66 to 2.90 Å and 1 Mg at 2.87 Å"}, "lowest_mixture_of_other_formulas": [{"formula": "Cu17Zn35", "space_group": "P1", "share_of_atoms": 0.462, "formation_energy_eV_per_atom": -0.115, "structure_is_from": "the Materials Project"}, {"formula": "Cu5Zn8", "space_group": "I-43m", "share_of_atoms": 0.308, "formation_energy_eV_per_atom": -0.126, "structure_is_from": "the Materials Project"}, {"formula": "Mg2CuZn3", "space_group": "R-3m", "share_of_atoms": 0.231, "formation_energy_eV_per_atom": -0.198, "structure_is_from": "Alexandria"}], "energy_above_that_mixture_meV_per_atom": 67}, "notes_on_the_results": {"notes": ["DFT reaches this structure both by itself and after a learned potential has taken the relaxation's first steps. No distortion of lower symmetry was looked for, except any that an order of spins or orbitals brings, so the crystal may be unstable against one.", "The crystal's relaxation moved far from the starting structure.", "Another structure of this formula, one from Alexandria in space group I4/mmm, lies 45 meV per atom below the crystal. That structure has a formation energy of −0.115 eV per atom and 13.8 Å³ per atom, and is listed with 13 atoms in its primitive cell. On its own mesh of k-points, that structure's gap is zero in r²SCAN.", "No lower state came from starting with parallel spins."]}, "run_times": {"relaxation_and_ground_state": ["The learned potential PET-MAD, first guess at the structure, which DFT may not use (13 atoms): 14 s on 4 vCPUs (AMD EPYC).", "r²SCAN single point, 8 runs (13 atoms): from 13 s (192 k-points, light settings) to 24 s (192 k-points, spin-polarised, light settings) on 4 vCPUs (Intel Xeon), summing to 2.6 min.", "r²SCAN single point, 2 runs (13 atoms, 625 k-points): 18 to 21 s each on 16 vCPUs (Intel Xeon).", "r²SCAN relaxation, 3 runs (13 atoms): from 18 s (324 k-points, 8 steps) to 38 s (625 k-points, 10 steps) on 16 vCPUs (Intel Xeon), summing to 92 s.", "r²SCAN relaxation, 2 runs (13 atoms, 81 k-points): 10 s (2 steps) and 25 s (8 steps) on 4 vCPUs (Intel Xeon).", "r²SCAN single point with band energies (13 atoms, 324 k-points, bands at 214 k-points): 15 s on 16 vCPUs (Intel Xeon).", "Together these used 53 vCPU-minutes."]}}